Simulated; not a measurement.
{"formula": "LaTiSbO6", "space_group": "P-31c", "property": "surface energy and band edges", "of": {"face": "(1 0 -1 2)", "termination": "2 O, with 2 O at 0.16 Å and TiSb at 0.58 Å beneath it as cut"}, "method": {"name": "r²SCAN on a slab, with HSE06 for the band edges that are marked so", "program": "dft", "known_error": "In our tests on ten faces, ionisation energies were on average 0.4 eV off in HSE06 and 0.8 in r²SCAN, and up to 1.1 and 1.7 too low (MgO), and seven faces' affinities 0.3 and 0.4 eV off on average, and up to 0.9 and 1.2; the surface energy is untested."}, "notes": ["The band edges are the crystal's own, and leave out the face's states in the gap.", "The cut breaks 5.6 La–O (2.46 Å), 2.8 Sb–O (1.98 Å) and 2.8 Ti–O (1.97 Å) bonds per nm², for the two new faces together.", "The slab is bare and stoichiometric. A learned potential (PET-OMat) chose its cut and starting positions, from which r²SCAN relaxed it, with its middle held. A reconstruction may have been missed.", "The values leave out spin–orbit coupling.", "The remaining notes are on the crystal's structure and ground state.", "In a wide-gap oxide of Ti, V, Nb, Ta, Mo or W, the gap in r²SCAN is typically 0 to 15% below the measured edge of absorption, by our tests."], "caution": "The crystal's structure or ground state is in some doubt; see the notes after the results.", "values": {"surface_energy_J_per_m2": 0.95, "ionisation_energy_eV": 7.56, "electron_affinity_eV": 3.99, "ionisation_energy_hse06_eV": 8.34, "electron_affinity_hse06_eV": 3.51, "gap_at_face_eV": 3.05, "filled_surface_states_above_valence_top_eV": 0.52, "tensile_surface_stress_averaged_over_directions_N_per_m": 1.0, "outer_atoms_move_out_from_slab_middle_A": {"O": -0.04}}, "structure": {"cell": {"a": 5.226, "c": 10.372}, "sites": [["La", "2b", 0, 0, 0], ["Ti", "2c", "1/3", "2/3", 0.25], ["Sb", "2d", "2/3", "1/3", 0.25], ["O", "12i", 0.002, 0.3754, 0.1445]], "relaxed_in": "r²SCAN", "starting_structure": "a calculated one from the Alexandria database", "slab": {"atoms": 90, "thickness_A": 17.0, "surface_cell": {"a": 5.23, "b": 13.77, "gamma": 90.0}}}, "ground_state": {"method": "r²SCAN", "program": "dft", "energy_above_hull_meV_per_atom": 8, "magnetic_order": "none"}, "notes_on_the_results": {"notes": ["The remaining notes are on the crystal's structure and ground state.", "The crystal lies 8 meV per atom above another structure of this formula, one built by analogy with a form of LaTiTaO₆, in space group Pna2_1."]}, "run_times": {"this_property": ["The learned potential PET-OMat, first guess at the structure, which DFT may not use (18 atoms): 9 s on 4 vCPUs (AMD EPYC).", "The learned potential PET-OMat, screening and relaxations of candidate slabs, 4 runs (at most 128 atoms): from 76 s (1 face) to 7.6 min (13 faces) on 16 vCPUs, summing to 18 min.", "r²SCAN relaxation in a fixed cell, 6 runs (8 k-points, cell with vacuum): from 21 s (36 atoms, 5 steps) to 74 s (90 atoms, 7 steps) on 16 vCPUs (AMD EPYC), summing to 5.2 min.", "r²SCAN single point, 13 runs: from 10 s (54 atoms, 3 k-points, cell with vacuum) to 10 min (180 atoms, 30 k-points, cell with vacuum) on 16 vCPUs (AMD EPYC), summing to 17 min.", "r²SCAN single point, 3 runs: from 13 s (18 atoms, 64 k-points) to 28 s (36 atoms, 24 k-points) on 4 vCPUs (AMD EPYC), summing to 54 s.", "r²SCAN single point with band energies, 3 runs (bands at 22 k-points, cell with vacuum): from 64 s (72 atoms, 12 k-points) to 2.3 min (90 atoms, 8 k-points) on 16 vCPUs (AMD EPYC), summing to 4.9 min.", "r²SCAN single point with band energies (18 atoms, 32 k-points, bands at 1 k-point): 7 s on 4 vCPUs (AMD EPYC).", "HSE06 single point with band energies (18 atoms, 32 k-points, bands at 1 k-point): 30 s on 16 vCPUs (AMD EPYC).", "HSE06 single point, 3 runs (cell with vacuum): from 54 s (36 atoms, 6 k-points) to 2.1 min (54 atoms, 6 k-points) on 16 vCPUs (AMD EPYC), summing to 4.1 min.", "Together these used 13 vCPU-hours.", "These runs were for 4 cuts of its faces together."]}}